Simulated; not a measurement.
{"material": "amorphous Al₂Ba₂O₅ on monolayer MoS₂", "family": "amorphous insulators on monolayer channels", "design": {"channel": "MoS2", "host": "Al", "guest": "Ba", "share": 0.5, "nitrogen": 0}, "what": "one periodic stack of amorphous Al₂Ba₂O₅ and monolayer MoS₂, with two interfaces", "formula": "Al26Ba26Mo12H8O69S24", "method": "A stack is periodic, with one perfect trigonal prismatic sheet of 12 formula units between the two faces of a film of the insulator. The film was melted and quenched alone by the learned potential PET-MAD, with every mass set to 25 u, and four hydrogens on each face, which extra anions balance (two H₂O in an oxide). Restraints kept it within 21 Å, the anions apart, and each hydrogen on an anion near its face. That potential, with D3's dispersion, laid the sheet on the film and set the stack's height. Then r²SCAN+rVV10 relaxed its atoms for up to about eight steps at Γ, and r²SCAN at one other k-point lined up the sheet and the film's middle by the potentials at their atoms. The insulator's edges are medians over 6 cells of the glass alone, which PET-MAD quenched and r²SCAN relaxed. They are from PBE0 with 1/ε∞ of exact exchange, in one snapshot of PET-MAD's zero-point and 300 K vibrations. The sheet is cut from the 2H crystal, as r²SCAN+rVV10 relaxes that. Its edges are the free sheet's in HSE06, each moved as spin–orbit coupling moves r²SCAN's. The code is our DFT code, but for the crystal, the spin–orbit shifts and the glass's ε∞, which are VASP's.", "check_against_measurements": {"summary": "This method failed its check, against 20 barriers for holes by photoemission on MoS₂ and WS₂ of one or more layers. A change of insulator was 1.31 eV off (root mean square), where 0.5 was allowed and predicting no change gives 1.28. The values were 1.0 eV off, and the worst, one each of TiO₂ and ZnO, 2.5 eV. Three changes of channel on silica were 0.95 eV off, against 0.57. Six conduction edges by internal photoemission were from 0.4 eV too low to 1.4 eV too high. These figures are from before hydrogen was tethered to the anions in the melt. The channel's gap, which the barrier for electrons subtracts, is unchecked, as are the density, the permittivity and the bonds.", "properties": {}}, "caveats": ["The barriers rest on the dipoles of the film's faces, which the potential and the assumed amount of hydrogen set, and the standard errors leave that out. The potential feels no long-range field, and nothing keeps a film unpolarised. So a stack's barriers are for the film's middle, between faces whose own can differ by 2 eV. An insulator that is grown on a sheet may meet it quite differently, and its screening of the sheet's gap isn't included.", "A stack has a gap if r²SCAN gives it over 0.3 eV at its one k-point. The others are averaged in, and the mean is unsound if they are the majority.", "By our own rule, a cell is partly crystallised if its cations' strongest Bragg peak is over half a perfect crystal's. Glassy ones have 0.15 to 0.4 of it, and some lie between.", "The hybrid's gaps of these glasses can miss those of real films by about 2 eV either way. Silica's is 9.9 eV against a measured 8.9 (Afanas'ev and Stesmans, 2000).", "The quick quench leaves defects in some films, such as molecules of water, or silicon with under four anions."], "against_photoemission": "This very pair wasn't compared. In the check's Al₂O₃ on monolayer MoS₂, the insulator's conduction edge over the channel's valence edge is 0.31 eV above one group's measured value, and the barrier for holes is 0.61 eV below one group's measured value. In the check's Al₂O₃ on multilayer MoS₂, the barrier for holes is within 0.1 eV of the median of 2 series of measurements (whose values span 0.0 eV). In the check's Al₀.₅₇Hf₀.₄₃O₁.₇₂ on multilayer MoS₂, the barrier for holes is 0.18 eV below one group's measured value. In the check's Al₀.₇₁Hf₀.₂₉O₁.₆₅ on multilayer MoS₂, the barrier for holes is 0.25 eV below one group's measured value. This design may miss by another amount.", "this_stack": {"electron_barrier_ev": 3.671, "hole_barrier_ev": -0.206, "r2scan_gap_at_one_k_point_ev": 0.37}, "mean_of_all_stacks": {"electron_barrier_ev": null, "hole_barrier_ev": null, "percent_with_a_gap": 31.25}, "partly_crystallised": false, "strongest_bragg_peak_of_the_cations": 0.159, "closest_pair_across_without_hydrogen": {"atoms": "S–O", "angstrom": 3.01}, "hydrogens_on_no_anion": 0, "oxygens_with_two_or_more_hydrogens": 0, "quench_ps": 15.0, "structure_from_learned_potential": {"lattice_angstrom": [[11.0, 0.0, 0.0], [-5.5, 9.526, 0.0], [0.0, 0.0, 27.812]], "sites_fractional": [["Mo", 0.1621, 0.6524, 0.0618], ["S", 0.8297, 0.3175, 0.0054], ["S", 0.8284, 0.3195, 0.1162], ["Mo", 0.3268, 0.9844, 0.0613], ["S", 0.9978, 0.6558, 0.006], ["S", 0.9939, 0.6523, 0.1174], ["Mo", 0.1625, 0.1522, 0.061], ["S", 0.8304, 0.8205, 0.005], ["S", 0.8275, 0.8186, 0.1171], ["Mo", 0.3283, 0.4864, 0.0605], ["S", 0.9959, 0.1526, 0.0053], ["S", 0.9965, 0.1534, 0.1168], ["Mo", 0.4939, 0.817, 0.0616], ["S", 0.1614, 0.4867, 0.0052], ["S", 0.1625, 0.4858, 0.117], ["Mo", 0.493, 0.3176, 0.0589], ["S", 0.162, 0.9858, 0.0054], ["S", 0.1623, 0.9866, 0.1175], ["Mo", 0.6613, 0.6535, 0.0603], ["S", 0.3259, 0.3188, 0.0038], ["S", 0.3301, 0.3205, 0.1159], ["Mo", 0.8304, 0.9853, 0.0612], ["S", 0.4939, 0.6531, 0.0046], ["S", 0.4945, 0.6511, 0.1169], ["Mo", 0.6619, 0.152, 0.0605], ["S", 0.3284, 0.819, 0.0064], ["S", 0.3283, 0.8191, 0.1175], ["Mo", 0.8293, 0.4859, 0.0603], ["S", 0.4937, 0.1493, 0.0042], ["S", 0.4949, 0.1527, 0.1155], ["Mo", 0.9955, 0.8206, 0.0616], ["S", 0.6624, 0.4866, 0.0037], ["S", 0.6594, 0.4829, 0.1141], ["Mo", 0.9966, 0.3197, 0.0611], ["S", 0.6627, 0.9841, 0.0063], ["S", 0.6623, 0.9859, 0.1165], ["O", 0.3677, 0.3076, 0.5683], ["O", 0.2705, 0.3864, 0.7344], ["O", 0.0514, 0.117, 0.2624], ["Ba", 0.1656, 0.5219, 0.4618], ["Ba", 0.9099, 0.4791, 0.9005], ["Al", 0.4967, 0.4535, 0.8432], ["O", 0.7039, 0.7975, 0.8899], ["Al", 0.36, 0.8128, 0.3739], ["O", 0.666, 0.8444, 0.2622], ["O", 0.1837, 0.0014, 0.8087], ["O", 0.674, 0.005, 0.4473], ["Al", 0.4403, 0.4745, 0.5425], ["Ba", 0.1358, 0.2411, 0.8442], ["O", 0.7492, 0.9128, 0.699], ["O", 0.7437, 0.222, 0.5084], ["Ba", 0.7898, 0.636, 0.6176], ["Ba", 0.767, 0.5423, 0.7657], ["Al", 0.4321, 0.906, 0.6566], ["Al", 0.5008, 0.7551, 0.2945], ["Al", 0.9701, 0.4726, 0.6941], ["O", 0.5702, 0.6342, 0.5723], ["O", 0.9793, 0.623, 0.6683], ["Al", 0.9211, 0.6767, 0.5069], ["Al", 0.3009, 0.0516, 0.3718], ["Ba", 0.1669, 0.8447, 0.7235], ["Ba", 0.7495, 0.8641, 0.388], ["Ba", 0.1449, 0.1411, 0.4477], ["O", 0.5504, 0.7187, 0.4519], ["O", 0.3581, 0.7487, 0.2656], ["O", 0.8129, 0.7439, 0.4844], ["Ba", 0.149, 0.6554, 0.5986], ["Al", 0.4541, 0.7039, 0.5696], ["O", 0.9852, 0.2589, 0.7615], ["O", 0.0472, 0.7396, 0.8594], ["O", 0.4972, 0.1184, 0.8207], ["O", 0.4755, 0.5874, 0.3064], ["O", 0.0154, 0.5325, 0.7546], ["O", 0.997, 0.748, 0.5622], ["Ba", 0.5959, 0.3061, 0.2237], ["O", 0.8357, 0.3449, 0.2283], ["Ba", 0.1552, 0.9984, 0.5862], ["O", 0.5779, 0.6049, 0.8055], ["O", 0.0727, 0.7083, 0.4713], ["O", 0.524, 0.8424, 0.3509], ["Al", 0.3575, 0.126, 0.7942], ["O", 0.0591, 0.4286, 0.8451], ["Al", 0.7489, 0.2102, 0.638], ["O", 0.2873, 0.924, 0.639], ["O", 0.8042, 0.3187, 0.6901], ["O", 0.2654, 0.0091, 0.5031], ["O", 0.3025, 0.7775, 0.8886], ["Al", 0.9605, 0.3847, 0.7921], ["O", 0.8678, 0.7998, 0.8071], ["O", 0.6958, 0.5788, 0.2111], ["O", 0.4978, 0.8424, 0.53], ["O", 0.5462, 0.4466, 0.7074], ["O", 0.5796, 0.0744, 0.6537], ["O", 0.9648, 0.0949, 0.3614], ["Ba", 0.7441, 0.6439, 0.295], ["Ba", 0.4819, 0.2443, 0.6449], ["Al", 0.8288, 0.3758, 0.5424], ["O", 0.3589, 0.1562, 0.7307], ["Ba", 0.1932, 0.8358, 0.2626], ["Al", 0.6429, 0.6232, 0.4598], ["O", 0.5807, 0.0813, 0.2616], ["Ba", 0.4358, 0.4136, 0.3736], ["Ba", 0.0997, 0.3012, 0.5896], ["O", 0.3169, 0.54, 0.5457], ["O", 0.8854, 0.2733, 0.4167], ["Al", 0.2224, 0.8772, 0.4616], ["O", 0.441, 0.1869, 0.4036], ["Al", 0.5207, 0.8555, 0.4681], ["Al", 0.8835, 0.0167, 0.6593], ["Ba", 0.5209, 0.6926, 0.709], ["Al", 0.7025, 0.7779, 0.8252], ["O", 0.4016, 0.8477, 0.7171], ["Ba", 0.7728, 0.9289, 0.5459], ["Ba", 0.2001, 0.5035, 0.2998], ["O", 0.1663, 0.9335, 0.4109], ["O", 0.3703, 0.8526, 0.4399], ["Ba", 0.8234, 0.118, 0.2302], ["Ba", 0.3164, 0.6247, 0.8239], ["O", 0.8408, 0.1254, 0.6203], ["Al", 0.0276, 0.8812, 0.8393], ["O", 0.5019, 0.4645, 0.4843], ["Ba", 0.6369, 0.1565, 0.3576], ["O", 0.0107, 0.9875, 0.8842], ["Ba", 0.576, 0.9632, 0.89], ["O", 0.9302, 0.3115, 0.3185], ["O", 0.7832, 0.3308, 0.8047], ["O", 0.3974, 0.3048, 0.8038], ["O", 0.9756, 0.8631, 0.3208], ["Al", 0.9908, 0.2654, 0.3712], ["Al", 0.0562, 0.0453, 0.3207], ["O", 0.6346, 0.4223, 0.8577], ["O", 0.7046, 0.2245, 0.8974], ["Al", 0.8744, 0.418, 0.2857], ["Ba", 0.9749, 0.6655, 0.3802], ["Al", 0.8212, 0.1648, 0.4673], ["Ba", 0.6739, 0.0718, 0.7487], ["O", 0.3488, 0.9447, 0.3415], ["O", 0.6876, 0.6012, 0.4003], ["O", 0.7944, 0.4998, 0.5155], ["O", 0.3609, 0.4571, 0.8726], ["O", 0.0907, 0.4258, 0.6702], ["O", 0.0053, 0.5949, 0.2895], ["O", 0.0085, 0.4389, 0.5454], ["Ba", 0.5172, 0.2292, 0.4952], ["Al", 0.0987, 0.3002, 0.7111], ["O", 0.6256, 0.8771, 0.8097], ["Al", 0.6424, 0.2672, 0.8467], ["O", 0.0569, 0.1506, 0.6761], ["O", 0.2095, 0.6509, 0.3739], ["O", 0.9052, 0.9099, 0.6169], ["O", 0.7306, 0.324, 0.5969], ["O", 0.4288, 0.7623, 0.6249], ["O", 0.7137, 0.3925, 0.3097], ["O", 0.9515, 0.135, 0.4931], ["O", 0.168, 0.3602, 0.3896], ["Al", 0.3942, 0.3345, 0.7399], ["O", 0.236, 0.1321, 0.3339], ["H", 0.7704, 0.6187, 0.1879], ["H", 0.5129, 0.9819, 0.2637], ["H", 0.1368, 0.1516, 0.2446], ["H", 0.6555, 0.7907, 0.2333], ["H", 0.7019, 0.7276, 0.9109], ["H", 0.1435, 0.7659, 0.8694], ["H", 0.9183, 0.9404, 0.8987], ["H", 0.2767, 0.752, 0.9217]]}, "structure_after_r2scan": {"lattice_angstrom": [[11.0, 0.0, 0.0], [-5.5, 9.526, 0.0], [0.0, 0.0, 27.812]], "sites_fractional": [["Mo", 0.2183, 0.6351, 0.059], ["S", 0.8848, 0.3013, 0.0017], ["S", 0.8845, 0.302, 0.1143], ["Mo", 0.3836, 0.9683, 0.059], ["S", 0.0535, 0.6376, 0.0031], ["S", 0.0501, 0.6344, 0.1148], ["Mo", 0.2177, 0.1353, 0.0584], ["S", 0.8846, 0.8022, 0.0022], ["S", 0.8835, 0.8021, 0.1147], ["Mo", 0.3848, 0.4695, 0.0583], ["S", 0.0517, 0.1358, 0.0021], ["S", 0.0511, 0.1358, 0.1146], ["Mo", 0.5511, 0.8015, 0.0586], ["S", 0.2182, 0.4694, 0.0021], ["S", 0.2179, 0.4682, 0.1149], ["Mo", 0.5505, 0.3011, 0.0577], ["S", 0.2174, 0.9685, 0.0023], ["S", 0.2172, 0.9688, 0.1152], ["Mo", 0.7169, 0.6353, 0.0584], ["S", 0.3836, 0.3021, 0.0019], ["S", 0.3848, 0.3025, 0.1144], ["Mo", 0.8851, 0.9692, 0.0583], ["S", 0.5505, 0.6353, 0.0019], ["S", 0.5508, 0.6353, 0.1147], ["Mo", 0.7178, 0.136, 0.058], ["S", 0.3848, 0.8023, 0.0031], ["S", 0.3847, 0.8017, 0.1152], ["Mo", 0.8846, 0.4679, 0.058], ["S", 0.5495, 0.1341, 0.0018], ["S", 0.5514, 0.1351, 0.1142], ["Mo", 0.0507, 0.8025, 0.0588], ["S", 0.7168, 0.4684, 0.0017], ["S", 0.7183, 0.4676, 0.1134], ["Mo", 0.0514, 0.3023, 0.0583], ["S", 0.7183, 0.9687, 0.0024], ["S", 0.7184, 0.9696, 0.1146], ["O", 0.339, 0.3035, 0.5657], ["O", 0.2501, 0.3784, 0.7394], ["O", 0.0458, 0.072, 0.2512], ["Ba", 0.1504, 0.5279, 0.4609], ["Ba", 0.9063, 0.4888, 0.8988], ["Al", 0.4876, 0.4617, 0.845], ["O", 0.7004, 0.8021, 0.8922], ["Al", 0.3471, 0.8249, 0.3769], ["O", 0.6494, 0.8535, 0.2626], ["O", 0.1765, 0.007, 0.8109], ["O", 0.6624, 0.9959, 0.4548], ["Al", 0.4198, 0.4747, 0.5425], ["Ba", 0.1276, 0.2487, 0.8386], ["O", 0.7315, 0.9279, 0.7025], ["O", 0.7352, 0.2398, 0.5031], ["Ba", 0.7703, 0.6259, 0.6171], ["Ba", 0.7507, 0.5427, 0.7656], ["Al", 0.4147, 0.9082, 0.6594], ["Al", 0.4861, 0.7717, 0.2966], ["Al", 0.9586, 0.4778, 0.6926], ["O", 0.5479, 0.6278, 0.5757], ["O", 0.9723, 0.6287, 0.6656], ["Al", 0.8983, 0.6833, 0.5068], ["Al", 0.2767, 0.0606, 0.3756], ["Ba", 0.1485, 0.8415, 0.7251], ["Ba", 0.7426, 0.8793, 0.3906], ["Ba", 0.1596, 0.1683, 0.4614], ["O", 0.5183, 0.7106, 0.4486], ["O", 0.3468, 0.7712, 0.2672], ["O", 0.7881, 0.7441, 0.4812], ["Ba", 0.1372, 0.6762, 0.5929], ["Al", 0.436, 0.7022, 0.5724], ["O", 0.9659, 0.2624, 0.7616], ["O", 0.0386, 0.7518, 0.8655], ["O", 0.4887, 0.1242, 0.825], ["O", 0.4559, 0.6018, 0.3071], ["O", 0.9965, 0.5378, 0.7537], ["O", 0.9725, 0.7643, 0.561], ["Ba", 0.5813, 0.3031, 0.2205], ["O", 0.8248, 0.3536, 0.2255], ["Ba", 0.1307, 0.0051, 0.592], ["O", 0.5696, 0.6126, 0.8067], ["O", 0.0528, 0.7118, 0.4729], ["O", 0.5125, 0.8594, 0.3532], ["Al", 0.3505, 0.1308, 0.7965], ["O", 0.0541, 0.4408, 0.8433], ["Al", 0.7306, 0.2111, 0.6381], ["O", 0.2719, 0.9303, 0.6418], ["O", 0.7898, 0.3264, 0.6887], ["O", 0.2492, 0.009, 0.5088], ["O", 0.2929, 0.7775, 0.8901], ["Al", 0.9484, 0.3927, 0.7919], ["O", 0.8604, 0.8064, 0.8089], ["O", 0.6586, 0.5709, 0.2057], ["O", 0.485, 0.8397, 0.5324], ["O", 0.5299, 0.4497, 0.7072], ["O", 0.5625, 0.0767, 0.656], ["O", 0.9291, 0.1025, 0.3397], ["Ba", 0.7181, 0.6475, 0.2931], ["Ba", 0.4612, 0.2419, 0.6447], ["Al", 0.8132, 0.382, 0.5423], ["O", 0.3516, 0.1597, 0.733], ["Ba", 0.1741, 0.8537, 0.2687], ["Al", 0.6179, 0.6228, 0.4569], ["O", 0.5655, 0.0873, 0.2631], ["Ba", 0.4094, 0.4221, 0.3729], ["Ba", 0.0807, 0.3089, 0.5896], ["O", 0.2987, 0.5428, 0.5456], ["O", 0.8531, 0.2463, 0.4119], ["Al", 0.2032, 0.8824, 0.465], ["O", 0.4155, 0.1982, 0.407], ["Al", 0.5009, 0.8508, 0.4703], ["Al", 0.8642, 0.0207, 0.6612], ["Ba", 0.5125, 0.6975, 0.7056], ["Al", 0.6951, 0.7849, 0.8268], ["O", 0.3866, 0.8472, 0.7198], ["Ba", 0.7606, 0.924, 0.5464], ["Ba", 0.1833, 0.5237, 0.3002], ["O", 0.146, 0.9473, 0.4165], ["O", 0.3531, 0.8586, 0.4432], ["Ba", 0.8221, 0.1292, 0.2468], ["Ba", 0.3117, 0.6351, 0.8195], ["O", 0.8239, 0.1278, 0.6207], ["Al", 0.0196, 0.8903, 0.8415], ["O", 0.4817, 0.4651, 0.4842], ["Ba", 0.6142, 0.1718, 0.3581], ["O", 0.0009, 0.9999, 0.8849], ["Ba", 0.5665, 0.9666, 0.8922], ["O", 0.9142, 0.3329, 0.3177], ["O", 0.7741, 0.3407, 0.8095], ["O", 0.3939, 0.3119, 0.8053], ["O", 0.9526, 0.8611, 0.3246], ["Al", 0.969, 0.2645, 0.3665], ["Al", 0.0363, 0.0414, 0.3159], ["O", 0.6236, 0.4303, 0.8623], ["O", 0.6938, 0.2316, 0.9022], ["Al", 0.8568, 0.4326, 0.2826], ["Ba", 0.9536, 0.674, 0.3819], ["Al", 0.807, 0.1637, 0.4679], ["Ba", 0.6584, 0.079, 0.7509], ["O", 0.3313, 0.957, 0.3466], ["O", 0.6663, 0.604, 0.3974], ["O", 0.7749, 0.5082, 0.5198], ["O", 0.3498, 0.4659, 0.8727], ["O", 0.0798, 0.4283, 0.6722], ["O", 0.984, 0.6093, 0.2883], ["O", 0.9927, 0.4492, 0.5465], ["Ba", 0.5019, 0.2317, 0.4988], ["Al", 0.0826, 0.3005, 0.7121], ["O", 0.6168, 0.8852, 0.8144], ["Al", 0.631, 0.2751, 0.8513], ["O", 0.041, 0.1517, 0.6767], ["O", 0.1953, 0.6632, 0.3744], ["O", 0.8771, 0.9023, 0.6222], ["O", 0.7064, 0.3168, 0.595], ["O", 0.4093, 0.7637, 0.6269], ["O", 0.6904, 0.3992, 0.3038], ["O", 0.9428, 0.1449, 0.4956], ["O", 0.1415, 0.3569, 0.3884], ["Al", 0.3822, 0.3365, 0.7414], ["O", 0.2117, 0.1332, 0.3341], ["H", 0.7421, 0.6241, 0.1868], ["H", 0.4954, 0.9879, 0.2638], ["H", 0.1347, 0.1489, 0.2411], ["H", 0.6292, 0.8028, 0.2325], ["H", 0.7041, 0.7308, 0.911], ["H", 0.135, 0.7756, 0.8745], ["H", 0.9056, 0.9505, 0.8972], ["H", 0.272, 0.7173, 0.9177]]}, "definitions": "The barrier for holes is the channel's valence edge less the insulator's, and that for electrons is the insulator's conduction edge less the channel's. By our own rule, the glass's valence edge passes over one filled level for every 20 anions, which in oxides usually puts it 0.2 to 0.7 eV under the highest, and with nitrogen can put it further. Its conduction edge passes over up to as many empty levels that are spread over fewer than ten atoms.", "notes_on_the_results": {"why_null": "Most of this design's stacks have no gap, so charge can cross their interfaces and pin the line-up. The mean barriers are left null, as are those of each stack with no gap."}, "run_times": ["r²SCAN and HSE06 on the channel in our DFT code, 2 runs (3 to 12 atoms): 8 to 30 s each on 16 vCPUs (AMD EPYC, Intel Xeon).", "melt, quench and vibrations of the glass with PET-MAD, 6 runs (108 atoms): 2,791 to 3,076 s each on 4 vCPUs (AMD EPYC).", "r²SCAN relaxation of the glass in our DFT code, 6 runs (108 atoms): 156 to 1,293 s each on 16 vCPUs (AMD EPYC, Intel Xeon).", "levels of the glass in our DFT code, once with HSE06 and twice with dielectric-dependent PBE0, 6 runs (108 atoms): 213 to 535 s each on 16 vCPUs (AMD EPYC, Intel Xeon).", "melt and quench of the film with PET-MAD, 16 runs (129 atoms): 1,445 to 2,740 s each on 4 vCPUs (AMD EPYC, Intel Xeon).", "relaxation of the sheet on the film with PET-MAD and D3, 16 runs (165 atoms): 342 to 574 s each on 4 vCPUs (AMD EPYC).", "r²SCAN+rVV10 relaxation of the stack in our DFT code, 16 runs (165 atoms): 87 to 425 s each on 16 vCPUs (AMD EPYC, Intel Xeon)."]}